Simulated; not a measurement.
{"formula": "TiTe2", "space_group": "P-3m1", "property": "the band gap as a Kohn–Sham gap plus an explicit derivative discontinuity", "method": {"name": "the GLLB-SC potential, starting from the crystal as relaxed in r²SCAN+rVV10", "program": "GPAW 26.7.0", "run_in": "GLLB-SC", "in_general": "Kuisma and colleagues' potential (2010) models exact exchange, and jumps when an electron is added. It runs self-consistently on the ground state's structure, in any antiferromagnetic order, without spin–orbit coupling. Against measured gaps (Tran and Blaha's list, 2017), at measured cells, ours err by 0.35 eV without bias for 29 common s–p semiconductors. They average 0.8 eV too high for 19 wide-gap insulators, and 0.9 too low for four copper(I) compounds. GPAW gives the levels and the discontinuity, and our own scripts find the band edges. Any check in JDFTx uses pseudopotentials from an atomic solver of our own, since it can't read GPAW's files."}, "values": {"band_gap_in_GLLB-SC_in_eV": 0, "excess_of_the_least_direct_gap_over_the_band_gap_in_GLLB-SC_in_eV": null}, "structure": {"cell": {"a": 3.78, "c": 6.622}, "sites": [["Ti", "1a", 0, 0, 0], ["Te", "2d", "1/3", "2/3", 0.2565]], "relaxed_in": "r²SCAN+rVV10", "starting_structure": "a measured one from the Crystallography Open Database"}, "notes_on_the_results": {"notes": ["Band gap in GLLB-SC, by GPAW, on the structure that r²SCAN+rVV10 gave: none, as the valence and conduction bands overlap, by at least 0.64 eV. It was run without spin, as the ground state has no moments, so a gap that needs moments, as a Mott insulator's does, would be missed.", "With no gap between the Kohn–Sham levels, there is no derivative discontinuity to add.", "Band gap in r²SCAN+rVV10 itself, by our DFT code in the ground state: none, as the valence and conduction bands overlap, by at least 0.59 eV."]}, "run_times": {"this_calculation": ["GPAW, GLLB-SC ground state and band-edge search (3 atoms, 320 k-points): 42 s on 16 vCPUs (AMD EPYC)."]}}